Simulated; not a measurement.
{"formula": "AgHgSI", "space_group": "Pmma", "property": "large polarons", "method": {"name": "r²SCAN+rVV10, by Fröhlich's model and Feynman's solution of it, from the band masses, the Born charges and the vibrations at Γ, with the response to a field in r²SCAN", "program": "dft", "known_error": "In our tests on six simple semiconductors and halides, the electrons' coupling lay within 20% of the value that follows from measurements in five (listed by Devreese, arXiv:cond-mat/0004497) and was half of it in CuCl (whose measured phonon we took from memory), and holes, edges of d or f bands and compounds of Pb, Bi or Po weren't tested."}, "notes": ["Spin–orbit coupling is left out. Where an edge is made of the levels of Hg or I, other than s levels, it can change that carrier's mass severalfold, and the other values change with the mass.", "Masses are in electron masses, at the polar phonons' energy from each band edge, and α is the Fröhlich coupling. The model leaves out short-range forces, which can trap a carrier whatever its α.", "Here k is in the reciprocal vectors of the cell that is given.", "The remaining notes are on the crystal's structure and ground state.", "r²SCAN+rVV10 puts Cu's and Ag's filled d levels too high, so such a compound's gap is typically 0.6 to 1.1 eV too narrow, and can close."], "caution": "Some of these results are doubtful; see the notes after them.", "values": {"electron_frohlich_coupling": null, "electron_polaron_binding_meV": null, "electron_polaron_mass_m_e": null, "hole_frohlich_coupling": null, "hole_polaron_binding_meV": null, "hole_polaron_mass_m_e": null, "mean_longitudinal_polar_phonon_meV": null}, "structure": {"cell": {"a": 9.77, "b": 4.659, "c": 10.083}, "sites": [["Ag", "4i", 0.0841, 0, 0.2859], ["Hg", "2b", 0, 0.5, 0], ["Hg", "2f", 0.25, 0.5, 0.7357], ["S", "4j", 0.006, 0.5, 0.7617], ["I", "2e", 0.25, 0, 0.0219], ["I", "2e", 0.25, 0, 0.5149]], "relaxed_in": "r²SCAN+rVV10", "starting_structure": "a measured one from the Crystallography Open Database"}, "ground_state": {"method": "r²SCAN+rVV10", "program": "dft", "energy_above_hull_meV_per_atom": 0, "magnetic_order": "none"}, "notes_on_the_results": {"notes": ["A polar vibration is so soft that the coupling depends on small errors in the forces. The lowest polar one lies at 17 cm⁻¹, and its kinetic energy is 76% Ag and 14% I. Adding (2.5 meV)² to the square of each vibration's energy changes the coupling by more than our limit of 8%.", "ε∞ is 6.11 and ε₀ is 12.1, and 1/ε∞ − 1/ε₀, as a mean over directions, is 0.0806. The longitudinal polar modes that screen most lie between 6 and 31 meV. One mean stands for them only roughly. Of all this, only ε∞ counts as a value.", "Electrons, at Γ: the conductivity mass is 0.29, and α uses ⟨√m⟩² = 0.29. Summed over the polar modes, α is 1.63, and with a mean phonon of 11 meV the length √(ħ/2mω) is 34.3 Å. The polaron is bound by 18.3 meV, and its mass is 0.40. None of these numbers for the electrons counts as a value, since they rest on that soft vibration.", "Holes, at a point near k = (0.36, 0.12, 0.01): the conductivity mass is 0.89, and α uses ⟨√m⟩² = 1.0. Summed over the polar modes, α is 3.04, and with a mean phonon of 11 meV the length √(ħ/2mω) is 18.2 Å. The polaron is bound by 35.0 meV, and its mass is 2.0. With the band's anisotropy, the coupling is taken to add to the polaron's mass as α = 3.66 would in a round band. By direction and band, the masses run from about 0.45 to 2.4 or more, so one mass stands for them only roughly. None of these numbers for the holes counts as a value, since they rest on that soft vibration, and since in r²SCAN+rVV10 another valley at the zone-boundary point k = (0, 0, 0.5), or a flat stretch of the band, lies within 0.05 eV of their edge, and the model leaves that out.", "The lowest vibration at Γ, at 17 cm⁻¹, is too near zero to tell whether the crystal would distort."]}, "run_times": {"this_property": ["r²SCAN+rVV10 finite-difference Γ-point phonons with their ground state (16 atoms, 32 k-points): 1.8 min on 16 vCPUs (AMD EPYC).", "r²SCAN DFPT permittivity and Born charges with their ground state (16 atoms, 32 k-points, further k-points of its own for the field's response): 36 s on 16 vCPUs (AMD EPYC).", "r²SCAN+rVV10 single point with band energies, 2 runs (16 atoms, 24 k-points): 13 s (bands at 56 k-points) and 41 s (bands at 393 k-points) on 16 vCPUs (AMD EPYC).", "r²SCAN+rVV10 single point with band energies, 4 runs (16 atoms, 24 k-points): from 12 s (bands at 1 k-point) to 26 s (bands at 15 k-points) on 4 vCPUs, summing to 80 s.", "Together these used 58 vCPU-minutes."]}}